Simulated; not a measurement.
{"property": "formation energy and charge levels of a defect in a 2D semiconductor or insulator", "host": "monolayer WSe₂ (2H)", "formula": "WSe2", "defect": "Sn on a site of W", "symbol": "Sn_W", "series": ["Atoms on a site of W, in monolayer WSe₂, with what is put in changing", "Monolayers with Sn on the site of a cation, with the host changing", "Sn_W in monolayer WSe₂, with the biaxial strain changing"], "method": "Plane-wave PAW DFT in our DFT code, on a free-standing monolayer that repeats only in its plane, with no symmetry and no vibrations. r²SCAN+rVV10 made 62 rough relaxations in a cell of 48 sites at one k-point, from different sites, remade bonds, random moves and net spins, and from the lowest neutral shapes among 120 relaxations in the learned potential PET-MAD and in another. r²SCAN+rVV10 relaxed the lowest few at each charge in the main cell of 108 sites at Γ, and HSE06, which has no dispersion here, relaxed the lowest few of those, and each charge's shape at the next. r²SCAN+rVV10 also tried HSE06's lowest. rev-vdW-DF2 relaxed only r²SCAN+rVV10's lowest, or failing that HSE06's. Each of these three functionals has its own lattice, which is held. Forces were brought under 0.025 eV/Å. The charges from −2 to +2 were tried. The screened hybrid is a single point on HSE06's structure. It is r²SCAN with a share of exact exchange that follows the sheet's calculated screening, from 6% at short range to 100% at long range. Spin–orbit coupling is only in the values that name it, which are single points with any moment along the normal. Each listed charge's lowest state in the main cell was tested by our DFT code's search for lower electronic states. A charged cell is corrected to a lone defect by our own form of the dielectric-slab correction (after Komsa and others, Phys. Rev. X 4, 031044), with r²SCAN+rVV10's static polarisabilities and the far atoms' potentials.", "lab_check_and_known_error": "This kind missed its lab check for levels, sites and ionisation energies, and passed it for the type of doping. The levels were measured by tunnelling in Mo and W dichalcogenides on substrates, while these sheets are free, and are themselves uncertain by 0.1 to 0.35 eV. With spin–orbit shifts added, HSE06's one-electron levels missed 21 measured depths by 0.30 eV on average (14% of the gap, against a mark of 10%), mostly by being shallower, and ordered 87% of clearly different pairs rightly. Its charge transition levels missed 12 by 0.29 eV (15%), the screened hybrid's by 0.27 (14%), and both ordered only 55% rightly. HSE06 had the measured type of doping in 24 of 26 cases, and the site, shape or spin in 10 of 14, some of them measured on thicker crystals, and two hosts' ionisation energies missed by 3% on average. Before doubtful measurements were set aside those were 25 of 29, 10 of 15 and, for three hosts, 6%. No formation energy was checked against a measurement. In r²SCAN+rVV10, and mostly in Mo and W dichalcogenides, a cell about twice as large moved formation energies and levels by 0.02 eV on average (under 1% of the mean energy or gap), though a shallow carrier's can move by 0.2. In that functional VASP repeated 49 formation energies to 0.02 eV on average (0.7% of their mean size), and 99 levels to under 0.01 eV (0.3% of the gap). In 59 cases from across this kind, a search with three times the starts found an HSE06 state that was over 0.1 eV lower (4% of a typical gap) at 10 of 195 charges, by up to 0.85 eV, though at none in a Mo or W dichalcogenide.", "definitions": "A defect counts as named while its guests stay near their sites and no other atom leaves its own by most of a bond. Other defects of the same atoms, such as swaps, weren't searched in full. Charge transition levels are thermodynamic, between the lowest shapes and spins found at each charge, and include the weakly screened energy of charging a sheet in vacuum. Of the band gaps, only the screened hybrid's and G₀W₀'s have that energy too, so a level just beyond another method's edge (a negative depth) can be inside a free sheet's gap. The screened hybrid's depths can be a few tenths of an eV too large, as its gap is mostly wider than G₀W₀'s and lacks spin–orbit coupling. A substrate or a dielectric would narrow the gap, and make donors and acceptors shallower. A carrier spreads over the cell if its mean weight on the outer half of the atoms is over 60% of that on all. A charge that is only such a carrier isn't counted, and a method that doesn't hold a charge has no value for its levels. A defect that is positive at mid-gap acts as a donor, and one that is negative as an acceptor, while a neutral one may still be a deep trap. There two charges are given where a level lies within 0.1 eV, and a neutral defect's spread carrier counts as given up. The screening length is 2π times the in-plane polarisability. One-electron levels are Kohn–Sham eigenvalues above that method's valence band, aligned by the far atoms with no charge correction. They're among the ten bands on either side of the last filled one, less those that spread over the cell. Without spin or spin–orbit coupling each holds two electrons. HSE06's solid reservoirs have r²SCAN+rVV10's cells, which are scaled to its own minimum unless they hold layers, chains or molecules. In a limit that is rich in one of the host's elements, the monolayer sets the other's, and no further compound is considered. A method in which the monolayer is unstable against its elements has no such limits. Heights count from the bent sheet, and nearest atoms are in Å from the defect's middle, with z along the normal. Moments are Hirshfeld's. A small v is a vacancy.", "notes": ["Sn_W(+1) has another spin within 0.05 eV in HSE06, so its spin is undecided.", "Sn_W(+1) ended with other moments in r²SCAN+rVV10 with spin–orbit coupling than it started with.", "Sn_W(0) has another spin within 0.05 eV in HSE06, so its spin is undecided.", "In r²SCAN+rVV10 the level to the charge +2 lies well inside the valence band, and isn't listed."], "host_values": {"lattice_constants_Å": {"HSE06": [3.287], "r²SCAN+rVV10": [3.299], "rev-vdW-DF2": [3.304]}, "bonds_in_HSE06_Å": {"W–Se": [2.52]}, "band_gap_eV": {"HSE06": 2.08, "screened hybrid": 2.58, "r²SCAN+rVV10": 1.7, "rev-vdW-DF2": 1.6, "r²SCAN+rVV10 with spin–orbit coupling": 1.41, "G₀W₀ from r²SCAN, on HSE06's structure": 2.35}, "valence_band_from_the_vacuum_eV": {"HSE06": -5.47, "screened hybrid": -5.77, "r²SCAN+rVV10": -5.34, "rev-vdW-DF2": -5.31, "r²SCAN+rVV10 with spin–orbit coupling": -5.09}, "static_screening_length_in_r²SCAN+rVV10_Å": 44.1, "formation_energy_eV_per_formula_unit": {"HSE06": -1.94, "r²SCAN+rVV10": -1.62, "rev-vdW-DF2": -1.48}}, "formation_energy_when_neutral_eV": {"from α-Sn and bcc W": {"HSE06": 4.57, "r²SCAN+rVV10": 4.17, "rev-vdW-DF2": 4.19}, "on the two limits": "They are lower bounds, since a guest's own compounds with the host's elements may form first, which can raise them by several eV.", "W-rich, with Sn from α-Sn": {"HSE06": 4.57, "r²SCAN+rVV10": 4.17, "rev-vdW-DF2": 4.19}, "Se-rich, with Sn from α-Sn": {"HSE06": 2.62, "r²SCAN+rVV10": 2.55, "rev-vdW-DF2": 2.71}}, "charge_with_the_Fermi_level_at_mid_gap": {"HSE06": "0 or -1", "screened hybrid": "0 or -1", "r²SCAN+rVV10": "0 or -1", "rev-vdW-DF2": "0 or -1"}, "charges_stable_within_the_gap": {"HSE06": [1, 0, -1, -2], "screened hybrid": [1, 0, -1, -2]}, "charge_transition_levels": [{"transition": "(+1/0)", "from_the_vacuum_eV": {"HSE06": -5.19, "screened hybrid": -5.21, "r²SCAN+rVV10": -5.22, "rev-vdW-DF2": -5.29, "r²SCAN+rVV10 with spin–orbit coupling": -5.18}, "above_the_valence_band_eV": {"HSE06": 0.28, "screened hybrid": 0.56, "r²SCAN+rVV10": 0.13, "rev-vdW-DF2": 0.02, "r²SCAN+rVV10 with spin–orbit coupling": -0.09}, "below_the_conduction_band_eV": {"HSE06": 1.8, "screened hybrid": 2.02, "r²SCAN+rVV10": 1.58, "rev-vdW-DF2": 1.58, "r²SCAN+rVV10 with spin–orbit coupling": 1.51}}, {"transition": "(0/-1)", "from_the_vacuum_eV": {"HSE06": -4.39, "screened hybrid": -4.41, "r²SCAN+rVV10": -4.43, "rev-vdW-DF2": -4.51, "r²SCAN+rVV10 with spin–orbit coupling": -4.41}, "above_the_valence_band_eV": {"HSE06": 1.09, "screened hybrid": 1.36, "r²SCAN+rVV10": 0.92, "rev-vdW-DF2": 0.8, "r²SCAN+rVV10 with spin–orbit coupling": 0.68}, "below_the_conduction_band_eV": {"HSE06": 0.99, "screened hybrid": 1.22, "r²SCAN+rVV10": 0.78, "rev-vdW-DF2": 0.79, "r²SCAN+rVV10 with spin–orbit coupling": 0.73}}, {"transition": "(-1/-2)", "from_the_vacuum_eV": {"HSE06": -3.57, "screened hybrid": -3.59, "r²SCAN+rVV10": -3.62, "rev-vdW-DF2": -3.67, "r²SCAN+rVV10 with spin–orbit coupling": -3.58}, "above_the_valence_band_eV": {"HSE06": 1.9, "screened hybrid": 2.17, "r²SCAN+rVV10": 1.73, "rev-vdW-DF2": 1.64, "r²SCAN+rVV10 with spin–orbit coupling": 1.51}, "below_the_conduction_band_eV": {"HSE06": 0.17, "screened hybrid": 0.4, "r²SCAN+rVV10": -0.03, "rev-vdW-DF2": -0.05, "r²SCAN+rVV10 with spin–orbit coupling": -0.1}}], "agreement_of_the_methods": "HSE06, r²SCAN+rVV10 and rev-vdW-DF2 agree on the sign of the formation energy from the elements, and span 0.40 eV, or 9% of the largest. HSE06, screened hybrid, r²SCAN+rVV10 and rev-vdW-DF2 agree on its charge at mid-gap, though a level lies close to there. From the vacuum, the 4 functionals' (+1/0) levels span 0.10 eV, or 5% of HSE06's gap. From the vacuum, the 4 functionals' (0/-1) levels span 0.12 eV, or 6% of HSE06's gap. From the vacuum, the 4 functionals' (-1/-2) levels span 0.10 eV, or 5% of HSE06's gap.", "states": [{"charge": 1, "method": "HSE06", "net_spin_μB": 3, "structure": "One Sn lies on a site of W, with 6 Se at 2.66 Å and 6 W at 3.45 Å.", "largest_moments_μB": ["W 0.36", "W 0.36", "W 0.36", "W 0.36", "W 0.36", "W 0.36", "Sn 0.10"], "Bader_charges_e": ["Sn +1.35"], "one_electron_levels_in_the_gap_eV": {"HSE06": ["1.62: up, empty, 71% on W, 28% on Se", "1.68: up, empty, 59% on Se, 26% on W, 15% on Sn", "1.99 (×2): up, empty, 55% on W, 44% on Se", "0.91 (×3): down, empty, 64% on W, 32% on Se", "1.83: down, empty, 61% on Se, 26% on W, 13% on Sn"], "r²SCAN+rVV10 with spin–orbit coupling": ["0.27: empty", "0.31: empty", "0.38: empty", "1.13: empty", "1.19 (×2): empty", "1.31: empty", "1.40: empty"]}, "charge_correction_eV": 0.72, "nearest_atoms": ["Sn 0.00 0.00 0.00", "Se 1.80 -1.04 1.66", "Se 1.80 -1.04 -1.66", "Se 0.00 2.07 1.66", "Se 0.00 2.07 -1.66", "Se -1.79 -1.04 1.66", "Se -1.80 -1.04 -1.66", "W -1.69 3.00 0.00", "W -3.44 -0.03 0.00", "W 1.75 -2.97 0.00", "W 3.45 -0.03 0.00", "W 1.70 3.00 0.00", "W -1.75 -2.97 0.00"], "next_states_found": [{"higher_by_eV": {"HSE06": 0.03}, "net_spin_μB": 1, "structure": "One Sn lies on a site of W, with 6 Se at 2.66 Å and 6 W at 3.45 Å. Its moments are opposed (a broken-symmetry state), so this isn't a true gap between multiplets."}]}, {"charge": 0, "method": "HSE06", "net_spin_μB": 2, "structure": "One Sn lies 0.07 Å sideways from a site of W, with 6 Se at 2.63 (×4) and 2.70 (×2) Å and 6 W at 3.35 (×2), 3.44 (×2) and 3.51 (×2) Å.", "largest_moments_μB": ["W 0.39", "W 0.39", "W 0.36", "W 0.36", "Sn 0.07", "W 0.06", "W 0.06"], "Bader_charges_e": ["Sn +1.38"], "one_electron_levels_in_the_gap_eV": {"HSE06": ["0.04: up, filled, 68% on W, 29% on Se", "0.15: up, filled, 66% on W, 32% on Se", "0.32: up, filled, 65% on W, 32% on Se", "1.74: up, empty, 68% on W, 32% on Se", "1.81: up, empty, 57% on Se, 29% on W, 13% on Sn", "2.05: up, empty, 54% on W, 45% on Se", "0.34: down, filled, 64% on W, 32% on Se", "1.02: down, empty, 67% on W, 28% on Se, 5% on Sn", "1.07: down, empty, 62% on W, 35% on Se", "1.91: down, empty, 59% on Se, 29% on W, 12% on Sn"], "r²SCAN+rVV10 with spin–orbit coupling": ["0.13: filled", "0.18: filled", "0.39: empty", "0.52: empty", "1.17: empty", "1.24: empty", "1.28: empty"]}, "nearest_atoms": ["Sn 0.00 0.00 0.00", "Se -1.78 -0.97 1.67", "Se -1.79 -0.97 -1.67", "Se 1.79 -0.97 1.67", "Se 1.79 -0.97 -1.67", "Se 0.00 2.15 -1.65", "Se 0.00 2.15 1.65", "W -1.68 -2.91 0.00", "W 1.68 -2.91 0.00", "W -3.44 0.02 0.00", "W 3.44 0.02 0.00", "W -1.68 3.08 0.00", "W 1.68 3.08 0.00"], "next_states_found": [{"higher_by_eV": {"HSE06": 0.01}, "net_spin_μB": 0, "structure": "One Sn lies 0.08 Å sideways from a site of W, with 6 Se at 2.63 (×4) and 2.70 (×2) Å and 6 W at 3.34 (×2), 3.44 (×2) and 3.52 (×2) Å. Its moments are opposed (a broken-symmetry state), so this isn't a true gap between multiplets."}, {"higher_by_eV": {"HSE06": 0.31}, "net_spin_μB": 0, "structure": "One Sn lies on a site of W, with 6 Se at 2.60 (×2) and 2.67 (×4) Å and 6 W at 3.38 (×2), 3.43, 3.46 and 3.50 (×2) Å."}]}, {"charge": -1, "method": "HSE06", "net_spin_μB": 1, "structure": "One Sn lies on a site of W, with 6 Se at 2.61 (×2) and 2.66 (×4) Å and 6 W at 3.38 (×2), 3.42, 3.44 and 3.48 (×2) Å.", "largest_moments_μB": ["W 0.38", "W 0.38", "W 0.07"], "Bader_charges_e": ["Sn +1.40"], "one_electron_levels_in_the_gap_eV": {"HSE06": ["0.20: up, filled, 66% on W, 31% on Se", "0.44: up, filled, 64% on W, 33% on Se", "0.49: up, filled, 66% on W, 31% on Se", "1.88: up, empty, 62% on W, 37% on Se", "1.95: up, empty, 55% on Se, 33% on W, 11% on Sn", "0.45: down, filled, 63% on W, 34% on Se", "0.49: down, filled, 67% on W, 29% on Se", "1.17: down, empty, 64% on W, 32% on Se", "1.99: down, empty, 56% on Se, 33% on W, 11% on Sn"], "r²SCAN+rVV10 with spin–orbit coupling": ["0.01: filled", "0.19 (×2): filled", "0.32 (×2): filled", "0.58: empty", "1.31: empty", "1.36 (×2): empty"]}, "charge_correction_eV": 0.75, "nearest_atoms": ["Sn 0.00 0.00 0.01", "Se 1.74 -1.01 1.67", "Se 1.73 -1.01 -1.66", "Se -1.82 -1.03 -1.65", "Se -1.82 -1.04 1.65", "Se -0.02 2.08 -1.65", "Se -0.02 2.09 1.66", "W 3.38 0.03 0.00", "W 1.67 -2.96 0.00", "W 1.70 2.97 0.00", "W -1.73 -2.97 0.00", "W -3.48 -0.07 0.00", "W -1.69 3.03 0.00"]}, {"charge": -2, "method": "HSE06", "net_spin_μB": 0, "structure": "One Sn lies on a site of W, with 6 Se at 2.64 Å and 6 W at 3.43 (×3) and 3.44 (×3) Å.", "Bader_charges_e": ["Sn +1.43"], "one_electron_levels_in_the_gap_eV": {"HSE06": ["0.57: filled, 69% on W, 26% on Se, 5% on Sn", "0.62 (×2): filled, 62% on W, 35% on Se", "2.07: empty, 54% on Se, 38% on W, 9% on Sn"], "r²SCAN+rVV10 with spin–orbit coupling": ["0.29 (×2): filled", "0.35 (×2): filled", "0.50 (×2): filled"]}, "charge_correction_eV": 2.99, "nearest_atoms": ["Sn 0.00 0.00 0.01", "Se -1.79 -1.03 -1.64", "Se -0.01 2.05 -1.65", "Se 1.78 -1.03 1.66", "Se -0.01 2.06 1.65", "Se 1.77 -1.03 -1.65", "Se -1.79 -1.03 1.65", "W 3.42 -0.01 0.00", "W 1.70 2.97 0.00", "W -1.73 -2.97 0.00", "W 1.71 -2.97 0.00", "W -3.44 -0.01 0.00", "W -1.72 2.97 0.00"]}], "run_times": ["r²SCAN+rVV10 single point in our DFT code (48 atoms): 18 s on 4 vCPUs (AMD EPYC).", "r²SCAN+rVV10 rough relaxations of the search, up to eight in turn, in our DFT code, 16 runs (48 atoms): 50 to 968 s each on 4 vCPUs (AMD EPYC, Intel Xeon).", "relaxations with a learned potential, and not DFT (48 atoms): 3 s on one shared H100.", "relaxations with the learned potential PET-MAD, and not DFT (48 atoms): 101 s on 16 vCPUs (AMD EPYC).", "r²SCAN+rVV10 single point in our DFT code, 6 runs (108 atoms): 36 to 119 s each on 16 vCPUs (AMD EPYC).", "r²SCAN+rVV10 relaxation in our DFT code, 8 runs (108 atoms): 77 to 200 s each on 16 vCPUs (AMD EPYC, Intel Xeon).", "HSE06 single point in our DFT code (108 atoms): 14 s on one H200.", "HSE06 relaxation in our DFT code, 5 runs (108 atoms): 302 to 394 s each on 16 vCPUs (AMD EPYC).", "HSE06 relaxation in our DFT code, 2 runs (108 atoms): 12 to 17 s each on one H200.", "HSE06 relaxation in our DFT code (108 atoms): 22 s on one H100.", "HSE06 search for a lower electronic state in our DFT code, 3 runs (108 atoms): 39 to 60 s each on one H200.", "r²SCAN+rVV10 search for a lower electronic state in our DFT code, 5 runs (108 atoms): 298 to 1,280 s each on 16 vCPUs (AMD EPYC).", "screened hybrid single point in our DFT code (108 atoms): 24 s on one H100.", "screened hybrid single point with a search for a lower electronic state in our DFT code, 4 runs (108 atoms): 45 to 109 s each on one H200.", "rev-vdW-DF2 single point in our DFT code (108 atoms): 27 s on 16 vCPUs (AMD EPYC).", "rev-vdW-DF2 relaxation with a search for a lower electronic state in our DFT code, 4 runs (108 atoms): 84 to 376 s each on 16 vCPUs (AMD EPYC).", "r²SCAN+rVV10 spin–orbit single point in our DFT code (108 atoms): 14 s on one H100.", "r²SCAN+rVV10 spin–orbit single point with a search for a lower electronic state in our DFT code, 4 runs (108 atoms): 24 to 91 s each on one H200.", "HSE06 search for a lower electronic state in our DFT code (108 atoms): 51 s on one H100."]}